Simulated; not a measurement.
{"formula": "SrCaZr2O6", "space_group": "Cmmm", "property": "phonon spectrum", "method": {"name": "harmonic phonons by finite displacements in r²SCAN", "program": "Our DFT code for the forces and phonopy 4.13 for the interpolation, with our own scripts for the force constants and sums", "known_error": "In our tests of r²SCAN, 11 of 136 crystals with a measured structure had an imaginary mode, and in 7 crystals whose lowest mode was at 20i to 73i cm⁻¹, VASP's lay within 9 cm⁻¹ of it."}, "notes": ["The force constants are from frozen waves at 8 distinct wavevectors, on a superlattice that is at least 14 Å across.", "The LO–TO splitting is from Born charges and ε∞ found by perturbation theory in our DFT code with r²SCAN.", "The optical frequencies at Γ are without the shift of the longitudinal modes.", "The zone's boundary is listed only where a wave doubles the cell.", "The dispersion's lines are in the reciprocal axes of the conventional cell, and run from Γ up to the wave that doubles the primitive cell. A point with * is interpolated, which is least sure for the lowest branches, and can make a real mode imaginary. At ζ = 0 the longitudinal modes have their shift for that direction.", "A negative frequency is an imaginary one.", "Wavevectors q are in the reciprocal axes of the conventional cell.", "The remaining notes are on the crystal's structure and ground state.", "The gap in r²SCAN is typically 20 to 30% too narrow, by our tests."], "caution": "Some of these results are doubtful; see the notes after them.", "structure": {"cell": {"a": 8.048, "b": 8.118, "c": 4.16}, "sites": [["Sr", "2a", 0, 0, 0], ["Ca", "2b", 0.5, 0, 0], ["Zr", "4f", 0.25, 0.25, 0.5], ["O", "4e", 0.25, 0.25, 0], ["O", "4h", 0.3187, 0, 0.5], ["O", "4j", 0, 0.1853, 0.5]], "relaxed_in": "r²SCAN", "starting_structure": "a calculated one from the Alexandria database"}, "values": {"has_imaginary_modes": true, "most_imaginary_frequency_cm-1": -178, "most_imaginary_at": "q = (0, 0, 1/2)", "highest_frequency_cm-1": 816, "optical_frequencies_at_gamma_cm-1": [-113, -103, 46, 97, 100, 120, 139, 151, 152, 197, 204, 214, 243, 257, 260, 276, 302, 314, 365, 370, 451, 508, 516, 535, 557, 566, 767], "highest_longitudinal_frequency_at_gamma_cm-1": 768, "frequencies_at_zone_boundary_cm-1": {"q = (0, 0, 1/2)": [-178, -123, -29, 78, 104, 114, 123, 142, 154, 197, 217, 218, 228, 244, 250, 272, 273, 312, 320, 338, 376, 391, 428, 458, 491, 502, 553, 580, 780, 816], "q = (1, 0, 1/2)": [-144, 59, 62, 65, 70, 97, 110, 117, 135, 149, 194, 221, 243, 257, 258, 263, 291, 317, 382, 385, 402, 409, 424, 428, 470, 487, 571, 585, 792, 803], "q = (1/2, 1/2, 1/2)": [-121, -18, 67, 80, 81, 89, 102, 104, 153, 159, 199, 202, 237, 244, 275, 301, 302, 306, 346, 350, 386, 402, 418, 438, 521, 526, 561, 563, 800, 802], "q = (1/2, 1/2, 0)": [-103, 60, 96, 99, 106, 108, 113, 128, 136, 148, 152, 154, 227, 234, 254, 265, 269, 279, 285, 298, 307, 309, 439, 447, 533, 538, 546, 547, 742, 746], "q = (1, 0, 0)": [5, 78, 95, 100, 101, 108, 133, 136, 154, 162, 168, 191, 191, 197, 207, 250, 258, 284, 292, 293, 304, 317, 458, 470, 486, 503, 545, 547, 718, 744]}, "dispersion_cm-1": {"(ζ, 0, 0)": {"ζ = 0": [-113, -64, 0, 0, 0, 97, 100, 114, 120, 139, 152, 155, 197, 214, 219, 243, 260, 276, 302, 314, 364, 370, 391, 451, 508, 535, 557, 566, 733, 767], "ζ = 1/2*": [-69, 35, 62, 72, 105, 111, 130, 137, 139, 141, 144, 164, 190, 216, 251, 256, 272, 281, 282, 288, 309, 340, 433, 456, 499, 541, 549, 552, 743, 751], "ζ = 1": [5, 78, 95, 100, 101, 108, 133, 136, 154, 162, 168, 191, 191, 197, 207, 250, 258, 284, 292, 293, 304, 317, 458, 470, 486, 503, 545, 547, 718, 744]}, "(0, ζ, 0)": {"ζ = 0": [-103, -50, 0, 0, 0, 46, 100, 107, 120, 151, 152, 163, 204, 214, 237, 243, 257, 260, 302, 314, 363, 365, 401, 451, 516, 535, 557, 566, 711, 767], "ζ = 1/2*": [-57, 57, 57, 76, 85, 112, 119, 129, 138, 143, 145, 182, 199, 227, 229, 250, 264, 267, 283, 307, 309, 346, 430, 461, 509, 540, 541, 552, 726, 755], "ζ = 1": [5, 78, 95, 100, 101, 108, 133, 136, 154, 162, 168, 191, 191, 197, 207, 250, 258, 284, 292, 293, 304, 317, 458, 470, 486, 503, 545, 547, 718, 744]}, "(0, 0, ζ)": {"ζ = 0": [-113, -103, 0, 0, 0, 46, 97, 109, 139, 151, 152, 162, 197, 204, 215, 257, 260, 276, 302, 314, 365, 370, 404, 451, 508, 516, 535, 566, 767, 768], "ζ = 1/4*": [-133, -98, 54, 59, 77, 104, 127, 130, 140, 150, 193, 210, 215, 226, 240, 244, 250, 286, 306, 336, 369, 379, 430, 440, 503, 512, 555, 569, 787, 795], "ζ = 1/2": [-178, -123, -29, 78, 104, 114, 123, 142, 154, 197, 217, 218, 228, 244, 250, 272, 273, 312, 320, 338, 376, 391, 428, 458, 491, 502, 553, 580, 780, 816]}}, "density_of_states": {"bin_width_cm-1": 50, "percent_of_modes": [2, 11, 13, 7, 11, 10, 8, 5, 6, 3, 6, 5, 0, 0, 1, 5, 1], "percent_imaginary": 4.9}, "mean_frequency_cm-1": null, "zero_point_energy_meV_per_atom": null, "vibrational_entropy_J_per_K_mol_atoms": null, "isochoric_heat_capacity_J_per_K_mol_atoms": null}, "ground_state": {"method": "r²SCAN", "program": "our DFT code", "energy_above_hull_meV_per_atom": 56, "magnetic_order": "none"}, "notes_on_the_results": {"notes": ["There are imaginary modes at 7 of the 8 wavevectors that were calculated. The lowest calculated mode is 178i cm⁻¹ at q = (0, 0, 1/2). It has 92% of its kinetic energy on O. O moves furthest. So the crystal would distort at 0 K, unless zero-point motion prevents it. Heat can make such a structure stable, which harmonic phonons can't show.", "The sums over the modes don't count as values, since they need every mode to be real. With every imaginary mode, which is 4.9% of all, taken as a real one of the same size, the sums over the zone give a mean frequency of 297 cm⁻¹, a zero-point energy of 55.2 meV per atom, and at 298 K an entropy of 24.9 and a heat capacity of 20.4 J/(K·mol of atoms). The lowest gap in the spectrum runs from 585 to 711 cm⁻¹."]}, "run_times": {"this_property": ["Our DFT code, r²SCAN single point, 54 runs: from 7 s (10 atoms, 64 k-points) to 27 s (20 atoms, 32 k-points) on 4 vCPUs (AMD EPYC), summing to 15 min.", "Our DFT code, r²SCAN single point, 18 runs (40 atoms, 16 k-points): 9 to 18 s each on 16 vCPUs (AMD EPYC), summing to 4.2 min.", "Our DFT code, r²SCAN DFPT permittivity and Born charges with their ground state (10 atoms, 64 k-points, further k-points of its own for the field's response): 18 s on 4 vCPUs (AMD EPYC).", "phonopy, phonon spectrum and thermal properties from given force constants (10 atoms): 3 s on 4 vCPUs (AMD EPYC).", "phonopy, phonon density of states from given force constants (10 atoms): 2 s on 4 vCPUs (Intel Xeon).", "phonopy, phonon dispersion from given force constants (10 atoms): 2 s on 4 vCPUs (AMD EPYC).", "Together these used 2.1 vCPU-hours."]}}